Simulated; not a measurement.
{"formula": "GaAlO3", "space_group": "Pna2_1", "property": "lattice thermal conductivity", "of": {"temperature_K": 600}, "method": {"name": "the phonons' Boltzmann equation with three-phonon, four-phonon and isotope scattering, and wave-like tunnelling between branches, on forces from r²SCAN", "program": "The DFT code, phono3py 4.13 and FourPhonon 1.3, with our own scripts for the force constants", "known_error": "In our test of r²SCAN near 300 K on 7 crystals with such strongly damped phonons, it was typically a factor of 1.4 from the measured value, and mostly too low."}, "notes": ["Ga and Al are ordered here on sites with like surroundings, over which a real sample may mix them at random. The conductivity is the ordered model's. Scattering by disorder is left out, so the disordered alloy's may be several times lower, above all where it mixes unlike masses.", "The conductivity is a mean over directions, for the perfect lattice as it is at 0 K, whether or not that survives to this temperature.", "The force constants were fitted to the forces in 70 randomly displaced supercells, with Born charges found by perturbation theory with r²SCAN.", "The strongest bonds set the cubic forces' share, which says little of a loosely held atom.", "The carriers' medians are weighted by the heat that each mode carries, and that of the free path needn't be the product of the other two. These medians follow whichever modes still carry the heat, so more scattering can raise them.", "Branches are counted from the lowest at each wavevector.", "The phonons' mesh has 105 wavevectors, and a listed mode's share of the heat is that of all its equivalent wavevectors together. The modes nearest Γ also stand for the longer waves that the mesh misses, so their shares, and those of the lowest frequencies, depend on the mesh. The four-phonon rates are sampled at random, so the lifetime and share of a mode that is scattered mostly that way can be far off.", "Tunnelling between branches is in the conductivity, and is left out of the shares of the heat and of the medians.", "The grains' walls are taken to scatter every phonon. The values by axis within one grain have the bulk crystal's tunnelling.", "An element's sites are numbered in the order in which the structure lists them.", "Wavevectors q are in the reciprocal axes of the conventional cell.", "The remaining notes are on the crystal's structure and ground state.", "The gap in r²SCAN is typically 20 to 30% too narrow, by our tests."], "caution": "Some of these results are doubtful; see the notes after them.", "values": {"conductivity_W_per_m_K": 2.0, "conductivity_by_axis_W_per_m_K": {"a": 2.2, "b": 1.9, "c": 1.8}, "isotopically_pure_conductivity_W_per_m_K": 2.0, "conductivity_in_100_nm_grains_W_per_m_K": 1.9, "conductivity_by_axis_within_one_100_nm_grain_W_per_m_K": {"a": 2.1, "b": 1.8, "c": 1.8}, "frequency_below_which_heat_is_carried_in_100_nm_grains_cm-1": {"50%": 83, "90%": 480}, "percent_of_heat_by_the_lowest_three_branches_in_100_nm_grains": 56, "lattice_thermal_diffusivity_mm2_per_s": 0.5, "isochoric_heat_capacity_MJ_per_m3_K": 3.91, "heat_carriers": {"median_free_path_nm": 3.9, "median_speed_km_per_s": 3.7, "median_lifetime_ps": 0.96, "percent_of_heat_capacity_that_carries_half_the_heat": 0.51}, "frequency_below_which_heat_is_carried_cm-1": {"50%": 82, "90%": 463}, "percent_of_heat_by_frequency_cm-1": {"0 to 100": 59, "100 to 200": 13, "200 to 300": 9, "300 to 400": 6, "400 to 500": 5, "500 to 600": 3, "600 to 700": 2, "over 700": 3}, "percent_of_heat_by_branch": {"1": 13, "2": 37, "3": 9, "4": 2, "5": 2, "6": 2, "7 to 120": 35}, "modes_that_carry_the_most_heat": [{"branch": 2, "at": "q = (0, 1/5, 1/3)", "equivalent_wavevectors": 4, "frequency_cm-1": 63, "speed_km_per_s": 4.0, "lifetime_ps": 3.6, "percent_of_heat": 6.3}, {"branch": 3, "at": "q = (1/7, 0, 0)", "equivalent_wavevectors": 2, "frequency_cm-1": 82, "speed_km_per_s": 7.6, "lifetime_ps": 1.7, "percent_of_heat": 5.2}, {"branch": 2, "at": "q = (0, 1/5, 0)", "equivalent_wavevectors": 2, "frequency_cm-1": 38, "speed_km_per_s": 4.8, "lifetime_ps": 5.4, "percent_of_heat": 4.8}, {"branch": 2, "at": "q = (1/7, 0, 0)", "equivalent_wavevectors": 2, "frequency_cm-1": 46, "speed_km_per_s": 4.7, "lifetime_ps": 3.8, "percent_of_heat": 4.4}, {"branch": 2, "at": "q = (1/7, 1/5, 1/3)", "equivalent_wavevectors": 8, "frequency_cm-1": 76, "speed_km_per_s": 3.8, "lifetime_ps": 1.6, "percent_of_heat": 4.2}, {"branch": 2, "at": "q = (1/7, 0, 1/3)", "equivalent_wavevectors": 4, "frequency_cm-1": 70, "speed_km_per_s": 4.0, "lifetime_ps": 2.4, "percent_of_heat": 3.9}, {"branch": 2, "at": "q = (1/7, 1/5, 0)", "equivalent_wavevectors": 4, "frequency_cm-1": 54, "speed_km_per_s": 4.1, "lifetime_ps": 2.5, "percent_of_heat": 3.7}, {"branch": 2, "at": "q = (0, 0, 1/3)", "equivalent_wavevectors": 2, "frequency_cm-1": 51, "speed_km_per_s": 3.9, "lifetime_ps": 2.8, "percent_of_heat": 3.0}], "heat_capacity_weighted_anharmonic_linewidth_percent_of_frequency": 6.6, "that_linewidth_without_four_phonon_scattering_percent": 3.7, "cubic_forces_at_classical_thermal_displacements_percent_of_harmonic": 18, "four_phonon_percent_of_heat_carrying_phonons_scattering": 31, "tunnelling_percent_of_conductivity": 64}, "structure": {"cell": {"a": 4.94, "b": 8.513, "c": 9.063}, "sites": [["Ga", "4a", 0.1811, 0.1495, 0], ["Ga", "4a", 0.1848, 0.8421, 0.1862], ["Al", "4a", 0.1787, 0.4659, 0.2016], ["Al", "4a", 0.1888, 0.1576, 0.4093], ["O", "4a", 0.0175, 0.6793, 0.0592], ["O", "4a", 0.0301, 0.3359, 0.0597], ["O", "4a", 0.0372, 0.0126, 0.5605], ["O", "4a", 0.1491, 0.8308, 0.8223], ["O", "4a", 0.1511, 0.5073, 0.7909], ["O", "4a", 0.1685, 0.155, 0.7954]], "relaxed_in": "r²SCAN", "starting_structure": "a calculated one from the Materials Project"}, "ground_state": {"method": "r²SCAN", "program": "dft", "energy_above_hull_meV_per_atom": 30, "magnetic_order": "none"}, "notes_on_the_results": {"notes": ["The conductivity would be 32% higher without four-phonon scattering, and unchanged in the relaxation-time approximation.", "Our own correction for the longest sound waves, which phono3py's mesh samples poorly, gives 6% of the conductivity.", "Tunnelling isn't calculated again for the mean values without four-phonon scattering, with one isotope of each element and in grains, but is held at 1.3 W/(m K).", "By the fitted force constants, the lowest optical mode at Γ is 100 cm⁻¹, moving the atoms mostly along a, with 59% of its kinetic energy on Ga (37% on Ga1 and 22% on Ga2), 31% on O (10% on O1) and 11% on Al; and the lowest mode of the waves that double the cell, at q = (0, 0, 1/2), is 69 cm⁻¹, moving the atoms mostly along a, with 53% of its kinetic energy on Ga (29% on Ga1 and 24% on Ga2), 32% on O and 15% on Al.", "At 600 K its phonons are strongly damped. Heat then also shifts their frequencies, which is left out, and can change the value by a third or more.", "A separate calculation of its harmonic spectrum, by frozen waves, found no imaginary mode at its own wavevectors."]}, "run_times": {"this_property": ["Drawing of randomly displaced supercells: 7 s on 4 vCPUs (AMD EPYC).", "r²SCAN single point, 74 runs: from 12 s (200 atoms, 1 k-point) to 77 s (200 atoms, 4 k-points) on 16 vCPUs (AMD EPYC), summing to 33 min.", "r²SCAN DFPT permittivity and Born charges with their ground state (40 atoms, 24 k-points, further k-points of its own for the field's response): 35 s on 16 vCPUs (AMD EPYC).", "phono3py and FourPhonon, phonon Boltzmann transport with three-phonon scattering and randomly sampled four-phonon processes, after a fit of force constants to given forces (40 atoms, 105 three-phonon q-points): 14 min on 16 vCPUs (Intel Xeon).", "Together these used 13 vCPU-hours."]}}